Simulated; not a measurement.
{"material": "amorphous SiO₂/largely crystalline HfO₂ with an oxide layer of 75% Ti and 25% Ce", "family": "dipole layers between amorphous silica and largely crystalline hafnia", "design": {"dopant": "Ti", "codopant": "Ce", "share": 25}, "added_cations_1e14_per_cm2": {"Ce": 1.81, "Ti": 5.44}, "method": "Learned potentials made this structure. NEP89 quenched the two films, and PET-MAD relaxed them, and then, with every mass set to 25 u, melted the middle of the stack at 5000 K, held it at 3200 K for 4.5 ps, cooled it to 1400 K in 9 ps and then to 100 K, and relaxed it. r²SCAN at 500 eV (PAW, Γ point, dipole correction) then relaxed it for up to 12 steps, towards 0.12 eV/Å. Atoms tagged 0 stayed where the potentials put them, and those tagged 2 moved as one body. The undoped stacks' and crystalline oxides' values were calculated beforehand in the DFT code, with the same PAW files. A threshold shift is the vacuum step of a blank, which is the same stack with a layer of HfO₂, less this stack's.", "check_against_measurements": "This method missed its check: for six elements, differences between mean shifts were 0.32 V off, where 0.25 was allowed and predicting no change gives 0.44. That supports a large change's direction, and not its size. The other quantities are unchecked. No measured shift was compared for Ce. Measured with Ti alone, in other stacks: about +0.25 V for 1 nm of its oxide (Maeng et al., Applied Physics Letters 96, 082905, 2010).", "limits": "There is no silicon channel, gate metal or fixed charge, and the layer was put at the interface by hand. The potentials have no explicit long-range electrostatics. PET-MAD's energies favour large dipoles more than r²SCAN's do, so it probably exaggerates differences between layers. The slab's free faces can set its gap. The melt's height is fixed by an assumed volume for each oxide, which the added thickness mostly repeats.", "note": "This is one small glass. Its step scatters from glass to glass by 0.6 to 1.2 V, depending on the layer, so only the mean of many is a prediction. A state's shares are as the DFT code divides it among the atoms, and another division would give other shares.", "zero_of_the_shifts": "The blank only adds HfO₂ to HfO₂, which should shift nothing, yet its vacuum step lies 0.26 ± 0.05 V from that of the stack with no layer, for an unknown cause. So the zero of these shifts is unsure by about that much, and those from the blank were mostly more negative than the measured ones.", "threshold_shift_of_all_cells_V": {"mean": -0.278, "standard_error": 0.061, "cells": 122, "mean_from_the_stack_with_no_layer": -0.015}, "r2SCAN": {"vacuum_step_hafnia_less_silica_eV": -1.395, "slab_gap_eV": 1.373, "highest_filled_state_shares": {"O": 0.95, "Si": 0.0, "Hf": 0.04, "Ti": 0.0, "Ce": 0.0}, "lowest_empty_state_shares": {"O": 0.04, "Si": 0.0, "Hf": 0.0, "Ti": 0.0, "Ce": 0.96}, "threshold_shift_V": -0.286, "largest_force_left_eV_per_angstrom": 0.067, "dopants": {"Ce": {"effective_coordination_number": 5.41, "oxygen_bond_angstrom": 2.258, "share_of_its_oxygens_on_Si": 0.46, "share_of_its_oxygens_on_Hf": 0.62}, "Ti": {"effective_coordination_number": 4.27, "oxygen_bond_angstrom": 1.87, "share_of_its_oxygens_on_Si": 0.27, "share_of_its_oxygens_on_Hf": 0.69}}, "Si_O_Si_bridges": 42, "oxygens_on_one_Si": 12, "O_O_bonds": 0}, "structure_from_the_learned_potentials": {"cell_angstrom": [10.5, 10.5, 29.0], "elements": "O O Si O O Si O Si Si O O O Si O O O O O O O O O O Si O O O O O Si Si O Si Si O O O O Si O O O O Si Si O Si Si Si O O Si Si O Si O O O Si O O O Si O Si O O Si O O O Si O O Hf O O O Hf O Hf O O O O O O Hf O O Hf O O O O O Hf O Hf O Hf O Hf O Hf Hf O Hf Hf Hf O Hf O O Hf O O Hf O Hf O Hf O O O O O O O O Hf Hf O Hf O O O O Hf O Hf O O O Ti O Ti O O O O O Ti O Ti Ce O O O O Ce O O Ti Ti O O O", "tags": "101110010000011110111100011001100101111000100010100000101101001000011010121221211211122112111121122211222212222121212122112212211112111222211212111111111111111111111111", "positions_angstrom": [[5.069, 5.979, 12.79], [4.267, 9.809, 8.73], [2.824, 9.321, 11.96], [6.031, 2.343, 15.717], [0.187, 3.384, 12.707], [1.011, 0.326, 6.683], [6.202, 9.382, 6.81], [7.756, 9.067, 13.058], [4.406, 6.244, 7.152], [1.91, 1.123, 5.582], [3.037, 5.492, 7.543], [6.726, 3.792, 5.122], [10.164, 8.204, 6.57], [1.112, 6.563, 9.974], [0.663, 0.264, 14.947], [4.096, 3.463, 11.232], [8.345, 2.558, 11.666], [7.624, 4.59, 7.54], [4.344, 3.667, 17.245], [5.197, 1.98, 12.916], [3.171, 1.3, 9.9], [2.277, 9.463, 10.448], [8.337, 10.475, 7.801], [10.288, 6.881, 9.112], [7.386, 8.302, 8.849], [2.007, 4.184, 9.355], [7.907, 8.922, 11.447], [5.408, 3.419, 7.404], [9.9, 5.67, 8.106], [0.173, 10.184, 13.501], [5.172, 0.435, 13.417], [10.489, 1.35, 7.389], [3.357, 1.663, 6.108], [2.178, 5.411, 10.464], [8.288, 2.269, 6.469], [1.941, 5.132, 12.069], [3.691, 6.085, 10.416], [3.259, 2.56, 15.275], [7.614, 7.779, 10.342], [9.252, 4.658, 5.618], [2.946, 2.609, 7.389], [0.332, 9.541, 5.957], [8.96, 0.799, 16.963], [2.288, 4.052, 7.718], [7.985, 3.82, 6.15], [8.599, 2.178, 9.104], [7.518, 2.509, 10.276], [4.647, 9.438, 7.189], [2.836, 10.378, 9.23], [0.233, 6.815, 5.935], [1.908, 10.267, 7.907], [6.268, 4.406, 8.393], [8.918, 1.454, 7.707], [4.84, 5.424, 5.786], [4.58, 1.703, 15.854], [10.433, 8.205, 8.185], [3.795, 8.039, 12.101], [6.245, 1.492, 10.351], [7.622, 9.087, 7.464], [9.015, 6.943, 10.18], [4.16, 0.255, 6.336], [5.475, 5.844, 8.36], [9.532, 2.253, 12.756], [4.175, 7.852, 6.942], [10.364, 5.351, 6.574], [8.543, 8.26, 6.411], [1.026, 4.237, 6.717], [4.702, 6.83, 11.442], [6.156, 7.159, 10.788], [4.233, 2.712, 5.192], [6.728, 3.907, 9.858], [5.255, 3.833, 5.807], [8.388, 4.005, 16.479], [6.634, 0.758, 23.817], [7.618, 2.705, 19.889], [6.638, 4.258, 23.827], [1.383, 0.756, 23.818], [9.418, 2.366, 18.9], [2.679, 9.499, 23.449], [8.182, 9.256, 18.623], [9.885, 5.938, 19.504], [9.405, 2.506, 22.058], [6.416, 2.79, 18.352], [0.496, 4.053, 15.454], [4.536, 0.33, 14.897], [9.076, 7.758, 23.87], [6.683, 6.005, 21.866], [6.417, 5.84, 19.775], [7.217, 6.234, 16.025], [6.679, 9.508, 21.86], [4.238, 7.617, 17.671], [0.132, 0.608, 20.239], [5.712, 7.764, 20.222], [0.21, 7.749, 20.158], [6.684, 2.515, 21.864], [0.249, 4.268, 20.254], [0.948, 2.452, 19.529], [1.431, 6.002, 21.866], [2.681, 2.502, 23.451], [6.635, 7.759, 23.819], [6.43, 9.682, 19.684], [5.37, 4.134, 20.241], [7.931, 9.505, 23.444], [4.151, 9.501, 22.058], [0.017, 0.756, 22.344], [7.932, 2.504, 23.448], [5.252, 0.788, 20.109], [7.932, 6.005, 23.451], [2.68, 6.0, 23.453], [0.016, 7.755, 22.345], [3.825, 7.752, 23.876], [9.624, 2.486, 16.117], [3.829, 4.251, 23.878], [10.409, 5.592, 17.688], [5.266, 7.753, 22.348], [5.475, 5.976, 18.002], [4.154, 6.003, 22.065], [9.45, 5.897, 15.908], [1.383, 7.752, 23.821], [0.02, 4.256, 22.348], [0.49, 9.854, 18.087], [4.286, 2.383, 18.959], [9.076, 0.753, 23.869], [9.403, 9.506, 22.052], [8.047, 6.725, 18.756], [3.824, 0.747, 23.871], [1.434, 2.512, 21.864], [1.016, 2.282, 17.244], [9.528, 5.53, 13.869], [2.496, 0.946, 19.364], [6.298, 4.142, 16.664], [5.27, 4.255, 22.352], [4.11, 1.092, 17.303], [2.37, 3.943, 16.73], [4.628, 7.265, 15.473], [4.156, 2.505, 22.064], [1.43, 9.503, 21.862], [9.079, 4.253, 23.872], [5.265, 0.753, 22.346], [5.869, 8.828, 17.754], [1.558, 9.469, 19.779], [1.387, 4.255, 23.826], [2.72, 6.02, 17.104], [9.404, 6.005, 22.062], [4.554, 1.802, 11.014], [2.649, 5.117, 14.651], [7.656, 7.894, 17.402], [10.318, 0.852, 12.422], [6.609, 10.237, 13.28], [2.759, 8.6, 16.357], [9.261, 9.357, 13.633], [3.973, 0.017, 12.279], [0.643, 4.862, 13.646], [9.084, 7.863, 16.423], [9.288, 0.324, 18.644], [4.034, 4.028, 13.349], [7.108, 7.76, 13.741], [0.75, 6.821, 15.149], [5.555, 4.704, 14.835], [2.558, 3.515, 18.843], [1.963, 0.104, 16.666], [3.121, 8.515, 19.044], [8.996, 2.169, 14.275], [2.452, 6.876, 15.521], [5.976, 6.543, 14.573], [8.133, 4.66, 19.974], [7.866, 0.675, 19.959], [1.527, 9.36, 12.945]]}, "structure_after_r2SCAN": {"cell_angstrom": [10.5, 10.5, 29.0], "elements": "O O Si O O Si O Si Si O O O Si O O O O O O O O O O Si O O O O O Si Si O Si Si O O O O Si O O O O Si Si O Si Si Si O O Si Si O Si O O O Si O O O Si O Si O O Si O O O Si O O Hf O O O Hf O Hf O O O O O O Hf O O Hf O O O O O Hf O Hf O Hf O Hf O Hf Hf O Hf Hf Hf O Hf O O Hf O O Hf O Hf O Hf O O O O O O O O Hf Hf O Hf O O O O Hf O Hf O O O Ti O Ti O O O O O Ti O Ti Ce O O O O Ce O O Ti Ti O O O", "tags": "101110010000011110111100011001100101111000100010100000101101001000011010121221211211122112111121122211222212222121212122112212211112111222211212111111111111111111111111", "positions_angstrom": [[5.064, 5.811, 12.646], [4.267, 9.809, 8.73], [2.808, 9.172, 11.894], [5.964, 2.154, 15.502], [0.215, 3.183, 12.549], [1.011, 0.326, 6.683], [6.202, 9.382, 6.81], [7.741, 8.987, 13.018], [4.406, 6.244, 7.152], [1.91, 1.123, 5.582], [3.037, 5.492, 7.543], [6.726, 3.792, 5.122], [10.164, 8.204, 6.57], [1.111, 6.553, 9.967], [0.643, 0.191, 14.816], [4.145, 3.374, 11.106], [8.279, 2.48, 11.641], [7.624, 4.59, 7.54], [4.274, 3.458, 17.018], [5.123, 1.832, 12.8], [3.067, 1.229, 9.929], [2.272, 9.313, 10.382], [8.337, 10.475, 7.801], [10.288, 6.881, 9.112], [7.386, 8.302, 8.849], [1.969, 4.146, 9.335], [7.89, 8.891, 11.412], [5.408, 3.419, 7.404], [9.9, 5.67, 8.106], [0.144, 10.06, 13.397], [5.138, 0.285, 13.31], [10.489, 1.35, 7.389], [3.357, 1.663, 6.108], [2.157, 5.375, 10.414], [8.288, 2.269, 6.469], [1.942, 5.04, 12.002], [3.676, 6.01, 10.331], [3.157, 2.338, 15.106], [7.606, 7.743, 10.319], [9.252, 4.658, 5.618], [2.946, 2.609, 7.389], [0.332, 9.541, 5.957], [8.817, 0.48, 16.665], [2.288, 4.052, 7.718], [7.985, 3.82, 6.15], [8.599, 2.178, 9.104], [7.489, 2.476, 10.238], [4.647, 9.438, 7.189], [2.81, 10.312, 9.228], [0.233, 6.815, 5.935], [1.908, 10.267, 7.907], [6.268, 4.406, 8.393], [8.918, 1.454, 7.707], [4.84, 5.424, 5.786], [4.51, 1.546, 15.694], [10.433, 8.205, 8.185], [3.744, 7.871, 12.082], [6.236, 1.429, 10.225], [7.622, 9.087, 7.464], [9.01, 6.915, 10.171], [4.16, 0.255, 6.336], [5.475, 5.844, 8.36], [9.512, 2.101, 12.644], [4.175, 7.852, 6.942], [10.364, 5.351, 6.574], [8.543, 8.26, 6.411], [1.026, 4.237, 6.717], [4.691, 6.732, 11.358], [6.14, 7.123, 10.743], [4.233, 2.712, 5.192], [6.721, 3.89, 9.855], [5.255, 3.833, 5.807], [8.332, 3.789, 16.308], [6.486, 0.49, 23.514], [7.598, 2.432, 19.624], [6.489, 3.99, 23.523], [1.235, 0.488, 23.514], [9.342, 2.099, 18.516], [2.53, 9.231, 23.145], [8.115, 8.924, 18.445], [9.795, 5.672, 19.246], [9.256, 2.238, 21.754], [6.363, 2.593, 18.13], [0.41, 3.858, 15.286], [4.45, 0.149, 14.758], [8.927, 7.49, 23.566], [6.534, 5.737, 21.562], [6.33, 5.573, 19.496], [7.183, 5.997, 15.81], [6.531, 9.24, 21.556], [4.187, 7.383, 17.475], [-0.02, 0.342, 19.942], [5.562, 7.486, 19.882], [0.083, 7.498, 19.863], [6.535, 2.247, 21.56], [0.11, 3.971, 19.966], [0.854, 2.18, 19.249], [1.283, 5.734, 21.562], [2.533, 2.234, 23.148], [6.487, 7.491, 23.515], [6.318, 9.433, 19.395], [5.191, 3.903, 19.944], [7.782, 9.237, 23.14], [4.003, 9.233, 21.754], [-0.131, 0.488, 22.04], [7.783, 2.236, 23.144], [5.137, 0.537, 19.832], [7.783, 5.737, 23.147], [2.531, 5.732, 23.149], [-0.132, 7.487, 22.041], [3.676, 7.484, 23.572], [9.569, 2.241, 16.019], [3.681, 3.983, 23.574], [10.41, 5.337, 17.465], [5.117, 7.485, 22.044], [5.421, 5.712, 17.713], [4.005, 5.735, 21.761], [9.393, 5.625, 15.702], [1.234, 7.484, 23.517], [-0.128, 3.988, 22.044], [0.408, 9.613, 17.777], [4.245, 2.232, 18.78], [8.927, 0.485, 23.565], [9.254, 9.238, 21.748], [7.974, 6.421, 18.477], [3.675, 0.479, 23.567], [1.285, 2.244, 21.561], [0.973, 2.064, 17.029], [9.449, 5.291, 13.678], [2.345, 0.65, 19.053], [6.253, 3.951, 16.446], [5.122, 3.987, 22.048], [4.083, 0.908, 17.139], [2.299, 3.772, 16.541], [4.573, 7.02, 15.288], [4.007, 2.237, 21.76], [1.281, 9.235, 21.558], [8.93, 3.985, 23.568], [5.116, 0.485, 22.042], [5.814, 8.606, 17.471], [1.411, 9.184, 19.497], [1.238, 3.987, 23.522], [2.662, 5.85, 16.926], [9.255, 5.737, 21.758], [4.553, 1.69, 10.902], [2.613, 4.881, 14.55], [7.608, 7.64, 17.147], [10.251, 0.679, 12.279], [6.612, 10.167, 13.243], [2.726, 8.397, 16.135], [9.25, 9.22, 13.599], [3.995, -0.168, 12.15], [0.596, 4.674, 13.5], [9.049, 7.61, 16.201], [9.182, 0.003, 18.329], [3.993, 3.872, 13.204], [7.058, 7.672, 13.655], [0.714, 6.572, 14.9], [5.541, 4.508, 14.62], [2.482, 3.278, 18.651], [1.985, -0.062, 16.505], [3.016, 8.31, 18.788], [8.985, 2.003, 14.157], [2.398, 6.696, 15.329], [5.949, 6.368, 14.383], [8.031, 4.389, 19.737], [7.754, 0.414, 19.631], [1.507, 9.234, 12.869]]}, "run_times": ["melt and quench of 2 cells with the learned potential PET-MAD, 64 runs (168 atoms): 2,931 to 5,860 s each on 4 vCPUs (AMD EPYC).", "r²SCAN relaxation, 128 runs (168 atoms): 215 to 11,271 s each on 16 vCPUs (AMD EPYC, Intel Xeon).", "HSE06 single point, 4 runs (168 atoms): 455 to 694 s each on 16 vCPUs (AMD EPYC)."]}